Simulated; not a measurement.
{"formula": "WFe2Be", "space_group": "Fm-3m", "property": "plasma frequency and Fermi velocity", "method": {"name": "r²SCAN", "program": "The DFT code and BoltzTraP2 26.3.1", "known_error": "In our tests on 28 metals, its plasma frequencies missed the measured ones by 13% in the median and were mostly too high, most of all in the magnets Fe and FeSn, at 1.7 and 2.6 times the measured."}, "notes": ["BoltzTraP2 interpolated the bands from 486 irreducible k-points. The sums over the Fermi surface are at 300 K, without spin–orbit coupling, averaged over magnetic domains. The plasma frequency is Drude's, unscreened. All electrons are taken to have one mean free path λ, which isn't calculated. Correlations that make electrons heavier are left out.", "These are the figures of the magnetic order that is given, and can change much with that order.", "The remaining notes are on the crystal's structure and ground state.", "r²SCAN puts the magnetic metals Cr, Fe and Co too low in energy beside many of their compounds, so one that has been made can seem unstable, most of all where that element is among its competing phases.", "r²SCAN can give a metal moments that are too large, or that the real one lacks, and can choose the wrong order."], "caution": "The crystal's structure or ground state is in some doubt; see the notes after the results.", "values": {"plasma_frequency_eV": 3.09, "rms_fermi_velocity_1e5_m_per_s": 3.62, "resistivity_times_mean_free_path_1e-16_ohm_m2": 19.8}, "structure": {"cell": {"a": 5.724}, "sites": [["W", "4a", 0, 0, 0], ["Fe", "8c", 0.25, 0.25, 0.25], ["Be", "4b", 0.5, 0.5, 0.5]], "relaxed_in": "r²SCAN", "starting_structure": "a calculated one from the Alexandria database"}, "ground_state": {"method": "r²SCAN", "program": "dft", "energy_above_hull_meV_per_atom": 225, "magnetic_order": "antiferromagnetic", "kind_of_order_is_decided_in_this_method": false}, "notes_on_the_results": {"notes": ["The remaining notes are on the crystal's structure and ground state.", "The magnetic order is undecided, since the lowest states are too close to rank with confidence.", "In its magnetic order, a distortion strains the crystal by up to 1.0%, which is averaged out in the structure that is given."]}, "run_times": {"this_property": ["r²SCAN single point with band energies, 5 runs (8 atoms, 864 k-points, spin-polarised): from 29 s (bands at 205 k-points) to 43 s (bands at 320 k-points) on 16 vCPUs, summing to 2.9 min.", "BoltzTraP2, band interpolation and Boltzmann transport, 3 runs (8 atoms, 16 bands): from 7 s (90 irreducible k-points) to 7 s (486 irreducible k-points) on 4 vCPUs (Intel Xeon), summing to 21 s.", "Together these used 48 vCPU-minutes."]}}